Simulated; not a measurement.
{"formula": "CsNaPuCl6", "space_group": "P-31c", "property": "magnetic ground state among collinear orders", "method": {"name": "r²SCAN+rVV10", "program": "dft", "known_error": "On compounds of Ce, Yb and the actinides in our tests, it told rightly whether a magnet has a net moment or is an antiferromagnet in 29 of 41, and gave moments to 30 of 43 that have no magnetic order."}, "notes": ["The moments are spins alone, and a site's is that within a sphere whose radius is about 0.4 of its atom's shortest bond.", "The values with spin–orbit coupling rest on a further run, with no atom moved and the spins started along c. All the others leave it out. A small change in an actinide's spin doesn't show that the coupling matters little.", "A partly filled 5f shell has several states in r²SCAN, and a calculation can end in one that is up to 0.1 eV per atom above the lowest, with another gap and another ranking of the magnetic orders.", "The moments on plutonium are the spins alone, without the orbital moment, which opposes the spin and is usually as large or larger. The real moments on plutonium, and their order, may be quite different, or they may vanish.", "r²SCAN puts the filled 5f levels of plutonium too high and the empty ones too low, so the real gap may be much wider than r²SCAN's, as it was by 1.5 to 2 eV in our tests of three dioxides."], "caution": "Some of these results are doubtful; see the notes after them.", "values": {"magnetic_order": "ferromagnetic", "kind_of_order_is_decided_in_this_method": false, "net_moment_μB_per_formula_unit": 4.0, "magnetisation_T": 0.15, "site_moments_μB": {"Pu": 3.85}, "with_spin_orbit": {"sizes_of_spin_moments_μB": {"Pu": 3.67}, "net_spin_moment_μB_per_formula_unit": 3.86}, "without_it_on_the_same_k_points": {"sizes_of_spin_moments_μB": {"Pu": 3.85}, "net_spin_moment_μB_per_formula_unit": 4.0}, "list_of_orders_from_another_structure_or_filling": [{"order": "spins opposed in 2/3 of the Pu–Pu pairs at 7.03 Å and half at 8.51 Å", "energy_meV_per_magnetic_atom": -221}, {"order": "spins opposed in 2/3 of the Pu–Pu pairs at 7.03 Å and 1/3 at 8.51 Å", "energy_meV_per_magnetic_atom": -214}, {"order": "spins opposed in 2/3 of the Pu–Pu pairs at 7.03 Å and 2/3 at 8.51 Å", "energy_meV_per_magnetic_atom": -214}, {"order": "spins opposed in none of the Pu–Pu pairs at 7.03 Å and all at 8.51 Å", "energy_meV_per_magnetic_atom": 0.0}, {"order": "parallel spins", "energy_meV_per_magnetic_atom": 0}]}, "structure": {"cell": {"a": 7.037, "c": 14.905}, "sites": [["Cs", "2b", 0, 0, 0], ["Na", "2c", "1/3", "2/3", 0.25], ["Pu", "2d", "2/3", "1/3", 0.25], ["Cl", "12i", 0.0173, 0.3783, 0.6497]], "relaxed_in": "r²SCAN+rVV10", "starting_structure": "a calculated one from the Alexandria database"}, "ground_state": {"method": "r²SCAN+rVV10", "program": "dft", "energy_above_hull_meV_per_atom": 43}, "notes_on_the_results": {"notes": ["A run with spin–orbit coupling can settle in several states, so it was started both afresh and from the saved density of a run without the coupling. The two ended 2 meV per Pu atom apart, which is too close to rank. The values with the coupling are those of the start from the density, and the fresh start had a gap of 1.35 eV. These starts can't rule out a still lower state. Each run that read the density was on the DFT code, and its time includes a repeat of the run that saved it.", "By their coarse meshes of k-points, the list's energies can be several meV off.", "The magnetic order is undecided, since the lowest states are too close to rank with confidence. One of them has opposed spins and no net moment, and the values are for another.", "This is the lowest state found from six collinear starts. The list's distances and energies, per Pu, are from rougher runs with fewer k-points, on the structure to which parallel spins first relaxed. With the two compared states relaxed and with the full k-points, the best other state (spins opposed in none of the pairs at 7.03 Å and all at 8.51 Å) lies within 0.1 meV per Pu of it. The list leaves out further states, from 0.0 up.", "Parallel spins gain 236 meV per Pu by a distortion that changes the crystal's symmetry, to which an opposed order led, and the comparison allows for that. Much of that gain may come from another filling of the f orbitals, and not from the atoms' moves.", "A distortion to a lower symmetry strains the crystal by up to 2.0% and shifts atoms by up to 0.07 Å, which is averaged out in the structure that is given.", "The list is from before parallel spins gained 236 meV per Pu, so its differences hold much of that gain, and aren't couplings of the spins."]}}